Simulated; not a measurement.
{"formula": "Yb4Ni2C5", "space_group": "Pmm2", "property": "Bader charges", "method": {"name": "r²SCAN, with Bader's analysis of the density", "program": "our DFT code", "known_error": "In our tests on over 100 crystals, our DFT code's and VASP's mean charges of an element differed by 0.01 e in the median, and by about 0.3 e at most, in perchlorates, where our DFT code's match a calculation with all the electrons."}, "notes": ["Sites are numbered by element in the order of the structure's list, and are given only where an element's atoms differ by 0.05 e or more.", "A Bader charge is not an oxidation state: in a salt it's usually smaller, and in an alloy it also counts how the atoms share the space.", "Our own script averages the atoms' charges, and gives any maximum of the density on a bond between two like atoms of a non-metal or metalloid to those atoms.", "Electrons between the atoms, as in an electride, count as an atom's unless the density has a maximum there.", "The values leave out spin–orbit coupling.", "The remaining notes are on the crystal's structure and ground state.", "r²SCAN binds trivalent Yb too weakly, by about 0.6 eV for each Yb atom beyond its usual error, and divalent YbCl₂ by 0.4, in our tests against measurement. It also puts Yb's filled 4f levels too high, which narrows the gap of a compound of divalent Yb or closes it.", "r²SCAN can give a metal moments that are too large, or that the real one lacks, and can choose the wrong order."], "caution": "The crystal's structure or ground state is in some doubt; see the notes after the results.", "values": {"mean_charges_e": {"Yb": 1.6, "Ni": -0.19, "C": -1.2}, "charges_of_unlike_sites_e": {"Yb1": 1.55, "Yb2": 1.65, "Yb3": 1.59, "C1": -2.04, "C2": -0.91, "C3": -1.07}, "mean_basin_volumes_Å3": {"Yb": 14.3, "Ni": 14.0, "C": 13.3}}, "structure": {"cell": {"a": 3.558, "b": 11.627, "c": 3.663}, "sites": [["Yb", "1a", 0, 0, 0], ["Yb", "1d", 0.5, 0.5, 0.2116], ["Yb", "2g", 0, 0.2967, 0.7091], ["Ni", "2h", 0.5, 0.1142, 0.5158], ["C", "1b", 0, 0.5, 0.7165], ["C", "2h", 0.5, 0.1653, 1.0156], ["C", "2h", 0.5, 0.2639, 0.216]], "relaxed_in": "r²SCAN", "starting_structure": "a calculated one from the Materials Project"}, "ground_state": {"method": "r²SCAN", "program": "our DFT code", "energy_above_hull_meV_per_atom": 51, "magnetic_order": "antiferromagnetic"}, "notes_on_the_results": {"notes": ["The remaining notes are on the crystal's structure and ground state.", "A further run with spin–orbit coupling ended with markedly other moments than the ground state's, which may or may not be the coupling's doing."]}, "run_times": {"this_property": ["Our DFT code, r²SCAN single point with Bader charges, with its SCF unconverged (22 atoms, 336 k-points, spin-polarised): 9.0 min on 16 vCPUs (AMD EPYC).", "Our DFT code, r²SCAN single point with Bader charges (22 atoms, 336 k-points, spin-polarised): 28 min on 32 vCPUs (AMD EPYC).", "Together these used 17 vCPU-hours."]}}